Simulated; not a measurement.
{"formula": "Ca2Pt2Ge3", "space_group": "Cmcm", "property": "electric field gradients and quadrupole couplings", "method": {"name": "r²SCAN", "program": "dft", "known_error": "These runs use's own PAW data, which differ from the ground state's."}, "notes": ["The gradients are for atoms at rest. Vzz is the tensor's principal value of largest size. A coupling is the size of eQVzz/h, for the isotope's tabulated quadrupole moment Q (Stone, IAEA, INDC(NDS)-0833, 2021). A site's number counts its element's sites in the structure's order.", "Spin–orbit coupling is left out, which can move the gradients at and beside Pt. In our tests it moved some heavy elements' by next to nothing, and Bi's in Bi₂Se₃ by over half.", "We haven't compared a gradient at Pt with measurement, so the known error doesn't cover it."], "caution": "Some of these results are doubtful; see the notes after them.", "values": {"sites": {"Ca1": {"Vzz_1e21_V_per_m2": 0.57, "asymmetry": 0.86, "isotope": "43Ca", "quadrupole_coupling_size_MHz": 0.56, "highest_NQR_line_MHz": 0.11}, "Ca2": {"Vzz_1e21_V_per_m2": 0.72, "asymmetry": 0.58, "isotope": "43Ca", "quadrupole_coupling_size_MHz": 0.707, "highest_NQR_line_MHz": 0.146}, "Pt": {"Vzz_1e21_V_per_m2": -14.1, "asymmetry": 0.45, "Vzz_axis": "at 49° to its shortest bond (to Ge)"}, "Ge1": {"Vzz_1e21_V_per_m2": 3.92, "asymmetry": 0.63, "isotope": "73Ge", "quadrupole_coupling_size_MHz": 18.6, "highest_NQR_line_MHz": 3.0}, "Ge2": {"Vzz_1e21_V_per_m2": 4.59, "asymmetry": 0.3, "isotope": "73Ge", "quadrupole_coupling_size_MHz": 21.8, "highest_NQR_line_MHz": 3.6}}}, "structure": {"cell": {"a": 4.267, "b": 17.901, "c": 7.143}, "sites": [["Ca", "4c", 0, 0.0625, 0.25], ["Ca", "4c", 0, 0.8445, 0.25], ["Pt", "8f", 0, 0.3093, 0.5502], ["Ge", "4c", 0, 0.2305, 0.25], ["Ge", "8f", 0, 0.4392, 0.0748]], "relaxed_in": "r²SCAN", "starting_structure": "a calculated one from the Alexandria database"}, "ground_state": {"method": "r²SCAN", "program": "dft", "energy_above_hull_meV_per_atom": 72, "magnetic_order": "none"}, "notes_on_the_results": {"notes": ["By Löwdin's projections in the DFT code, Pt's d orbitals hold 9.03 electrons, and dxy + dx²−y² − (dxz + dyz)/2 − dz² is +0.05, with z along the axis of Vzz. These counts move charge from anions to cations, so they compare only between sites with like neighbours, and to about 0.03 electron. A positive imbalance makes Vzz more positive, but uneven p orbitals, which aren't counted, often outweigh it.", "The gradient at Pt is what is left of large parts that cancel.", "At Ca1, Ca2, Ge1 and Ge2, a coarser mesh of k-points may change the gradient by up to a quarter, or by 0.04 × 10²¹ V/m² where it is small.", "Where the asymmetry is near 1, Vzz's sign and axis say little."]}, "run_times": {"this_property": ["r²SCAN single point with electric field gradients (14 atoms, 756 k-points): 53 s on 4 vCPUs (AMD EPYC).", "r²SCAN single point with electric field gradients on a coarser k-mesh as a check (14 atoms, 360 k-points): 96 s on 4 vCPUs (Intel Xeon).", "r²SCAN single point (14 atoms, 360 k-points): 10 s on 16 vCPUs (AMD EPYC).", "Together these used 13 vCPU-minutes."]}}